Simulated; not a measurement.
{"formula": "SrTcO3", "space_group": "Imma", "property": "effective masses", "method": {"name": "r²SCAN without spin–orbit coupling or phonons, as the bare bands' conductivity masses, averaged over each edge's carriers at 300 K", "program": "The DFT code and BoltzTraP2 26.3.1", "known_error": "We have no test on magnets, whose masses depend strongly on the functional."}, "notes": ["A carrier's mass is the harmonic mean over directions.", "The distance to the next band is the least at one k-point, among the states within 0.1 eV of the edge.", "The moments are held in their order, which a real crystal may have lost at 300 K. Another order, even of nearly the same energy, can halve or double a heavy mass.", "Coordinates of k are in the reciprocal axes of the conventional cell.", "The remaining notes are on the crystal's structure and ground state.", "r²SCAN can choose the wrong magnetic order, or give one to a crystal that really has none."], "caution": "Some of these results are doubtful; see the notes after them.", "structure": {"cell": {"a": 5.577, "b": 7.88, "c": 5.632}, "sites": [["Sr", "4e", 0, 0.25, 0.497], ["Tc", "4a", 0, 0, 0], ["O", "4e", 0, 0.25, 0.9459], ["O", "8g", 0.25, 0.0284, 0.25]], "relaxed_in": "r²SCAN", "starting_structure": "a calculated one from the Materials Project"}, "values": {"electron_mass_mₑ": 0.54, "electron_masses_by_direction_mₑ": {"along b": 0.33, "along c": 0.78, "along a": 0.8}, "electron_density_of_states_mass_mₑ": 2.7, "effective_density_of_conduction_states_at_300_K_per_cm3": 1.1e+20, "conduction_bottom_at": "Γ", "distance_to_the_next_conduction_band_of_its_spin_eV": 0.17, "hole_mass_mₑ": 2.1, "hole_masses_by_direction_mₑ": {"along a": 1.5, "along c": 1.6, "along b": 7.6}, "hole_density_of_states_mass_mₑ": 6.1, "effective_density_of_valence_states_at_300_K_per_cm3": 3.8e+20, "valence_top_at": "zone-boundary point k = (0.5, 0, 0.5)", "distance_to_the_next_valence_band_of_its_spin_eV": 0.01}, "ground_state": {"method": "r²SCAN", "program": "dft", "energy_above_hull_meV_per_atom": 0, "magnetic_order": "antiferromagnetic"}, "notes_on_the_results": {"notes": ["The gap of these bands, 1.38 eV, is well under HSE06's, 2.63, so their edges may be other states than the real ones, or have other shapes.", "The remaining notes are on the crystal's structure and ground state.", "Without a U, the gap in r²SCAN of a compound with moments on an open d shell can be several times too narrow."]}, "run_times": {"this_property": ["r²SCAN single point with band energies, 5 runs (10 atoms, 300 k-points, spin-polarised): from 12 s (bands at 264 k-points) to 22 s (bands at 320 k-points) on 16 vCPUs (AMD EPYC), summing to 83 s.", "BoltzTraP2, band interpolation and Boltzmann transport (10 atoms, 10 bands, 648 irreducible k-points): 15 s on 4 vCPUs (AMD EPYC).", "Together these used 23 vCPU-minutes."]}}